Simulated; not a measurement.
{"formula": "LaRu2Sn2B", "space_group": "P4/mmm", "property": "orbital make-up of the electronic states", "method": {"name": "r²SCAN, with Löwdin's projections of the states", "program": "our DFT code", "known_error": "In our tests on 61 crystals, our DFT code and VASP agreed within 0.05 eV on a centre and 1 point on a share nine times in ten, but another choice of orbitals often changes a share by 10 to 60% of itself, and typically moves a centre by 0.1 eV, or by 0.3 for an early metal's d and 0.7 for a metal's p."}, "notes": ["Our DFT code projects the states on free atoms' orbitals, made orthogonal by Löwdin's method, and our own script averages over energy, so counts and shares are approximate.", "A shell's centre is the mean energy of the middle 80% of its filled states, over all its element's atoms, and its marks are the means around their 10% and 90% points. Its count includes its share of the bonds, so a formally empty shell has one too.", "Energies are from the Fermi level, and states are counted down to −12 eV, or −17 for La 5d, Sn 5s, Sn 5p and B 2p. A shell may have gaps between its marks, so its centre is a mean and needn't be a level. Weight in a distant band can pull a mark far out, and the centre too.", "Densities of states are of both spins, and are converged to about 5%, except beside narrow peaks and in dips. Those at the Fermi level are averaged over about 0.1 eV, so beside a steep edge they take in its tail.", "The rest of the states lies in shells that aren't named, such as most elements' outer s, or in no orbital, as between the atoms. Most metals' empty p shells aren't projected on, so their neighbours' counts and shares take in part of that weight.", "The d shell of La is wide enough to take in part of the neighbours' states, so its weight in the filled states and at the Fermi level can be too high.", "The f shell of La is empty in the free atom, so its count is mixed in from other states, and its weight in the filled states and at the Fermi level depends much on the projection.", "These states are calculated without spin–orbit coupling, which would split Sn 5p."], "values": {"filled_shells": {"La 5d": {"electrons_per_atom": 2.3, "centre_eV": -2.71, "lower_mark_eV": -7.7, "upper_mark_eV": -0.3}, "La 4f": {"electrons_per_atom": 0.2, "centre_eV": -1.96, "lower_mark_eV": -5.4, "upper_mark_eV": -0.2}, "Ru 4d": {"electrons_per_atom": 7.4, "centre_eV": -2.95, "lower_mark_eV": -5.7, "upper_mark_eV": -1.0}, "Sn 5s": {"electrons_per_atom": 1.2, "centre_eV": -8.4, "lower_mark_eV": -9.9, "upper_mark_eV": -5.2}, "Sn 5p": {"electrons_per_atom": 2.5, "centre_eV": -3.51, "lower_mark_eV": -6.7, "upper_mark_eV": -1.3}, "B 2p": {"electrons_per_atom": 2.2, "centre_eV": -4.12, "lower_mark_eV": -6.1, "upper_mark_eV": -2.2}}, "states_at_the_fermi_level_per_eV_per_atom": 0.37, "mean_states_per_eV_per_atom_in_ranges_from_the_fermi_level": {"−1.5 to 0 eV": 0.51, "−0.3 to 0 eV": 0.43, "0 to 0.3 eV": 0.43, "0 to 1.5 eV": 0.66}, "shares_at_the_fermi_level_percent": {"Ru 4d": 37, "La 5d": 32, "Sn 5p": 19, "La 4f": 4, "B 2p": 3, "Sn 5s": 1, "the rest": 5}, "states_at_the_fermi_level_per_eV_per_atom_of_its_element": {"La 5d": 0.7, "La 4f": 0.086, "Ru 4d": 0.41, "Sn 5s": 0.014, "Sn 5p": 0.21, "B 2p": 0.073}}, "structure": {"cell": {"a": 4.288, "c": 6.121}, "sites": [["La", "1a", 0, 0, 0], ["Ru", "2e", 0, 0.5, 0.5], ["Sn", "2h", 0.5, 0.5, 0.2324], ["B", "1b", 0, 0, 0.5]], "relaxed_in": "r²SCAN", "starting_structure": "a calculated one from the Alexandria database"}, "ground_state": {"method": "r²SCAN", "program": "our DFT code", "energy_above_hull_meV_per_atom": 54, "magnetic_order": "none"}, "notes_on_the_results": {"notes": ["Within 1.5 eV of the Fermi level the density of states, per eV and atom and averaged over about 0.1 eV, is highest (1.08) at +0.75 eV. Within 1.5 eV of the Fermi level it is lowest (0.19) at −0.75 eV."]}, "run_times": {"this_property": ["Our DFT code, r²SCAN single point with density of states (6 atoms, 384 k-points, 2,475-point k-mesh for the density of states): 49 s on 4 vCPUs (Intel Xeon)."]}}